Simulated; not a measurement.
{"formula": "BiAlO3", "space_group": "R3m", "property": "Raman spectrum", "method": {"name": "harmonic modes at Γ, from force constants, Born charges and Raman tensors by perturbation theory in r²SCAN, with Placzek's formula for a powder's areas at 532 nm and 300 K, off resonance", "program": "The DFT code, with our own scripts for the modes, their symmetries and their areas", "known_error": "In our tests on 40 insulators, half of 110 measured Raman lines were met within 1.4%, and nine in ten within 7%; the line of largest area was the one that is measured strongest in 8 of 10 crystals (whose spectra we took from memory), and no efficiency was set against a measured one."}, "notes": ["Strongest means of largest area. Widths aren't calculated, and a narrow line may stand taller.", "Only a few kinds of bond are examined in naming a mode's motion, so it may also stretch others.", "The vibrations are calculated without spin–orbit coupling, which can shift them with such heavy atoms.", "Stability away from Γ wasn't calculated.", "The remaining notes are on the crystal's structure and ground state.", "A measured crystal that otherwise matches it is reported with a distortion to a lower symmetry, which the calculated one lacks.", "The measured crystal that matches it was made under high pressure, and may be only metastable at normal pressure.", "With spin–orbit coupling a gap in r²SCAN is usually too narrow, so it needn't be nearer the real one than the gap without."], "caution": "The crystal's structure or ground state is in some doubt; see the notes after the results.", "values": {"lines_allowed_by_symmetry": 7, "strongest_line_cm-1": 127, "strongest_line_percent_of_area": 66, "strongest_line_efficiency_1e-9_per_cm_per_sr": 1300, "total_efficiency_1e-9_per_cm_per_sr": 2000, "lines": [{"frequency_cm-1": 127, "symmetry": "E", "area_percent_of_strongest": 100, "kinetic_energy_and_motion": "O 61%, Bi 25%"}, {"frequency_cm-1": 239, "symmetry": "A1", "area_percent_of_strongest": 22, "kinetic_energy_and_motion": "O 47%, Al 27%, Bi 26%"}, {"frequency_cm-1": 384, "symmetry": "E", "area_percent_of_strongest": 2, "kinetic_energy_and_motion": "Al 56%, O 42%"}, {"frequency_cm-1": 417, "symmetry": "A1", "area_percent_of_strongest": 10, "kinetic_energy_and_motion": "Al 59%, O 41%; stretches Al–O"}, {"frequency_cm-1": 426, "symmetry": "E", "area_percent_of_strongest": 9, "kinetic_energy_and_motion": "O 89%"}, {"frequency_cm-1": 621, "symmetry": "E", "area_percent_of_strongest": 1, "kinetic_energy_and_motion": "O 90%; stretches Al–O"}, {"frequency_cm-1": 663, "symmetry": "A1", "area_percent_of_strongest": 6, "kinetic_energy_and_motion": "O 96%; stretches Al–O"}], "optical_modes_by_where_symmetry_allows_them": {"Raman and infrared": "3A1 + 4E", "neither Raman nor infrared": "A2"}, "mean_electronic_permittivity": 5.31}, "structure": {"cell": {"a": 5.375, "c": 6.728}, "sites": [["Bi", "3a", 0, 0, 0], ["Al", "3a", 0, 0, 0.4416], ["O", "9b", 0.161, 0.839, 0.2483]], "relaxed_in": "r²SCAN", "starting_structure": "a calculated one from the Open Quantum Materials Database"}, "ground_state": {"method": "r²SCAN", "program": "dft", "energy_above_hull_meV_per_atom": 57, "magnetic_order": "none"}, "notes_on_the_results": {"notes": ["Polar modes are given at their transverse frequencies, with only the Raman area that is scattered within about 15 cm⁻¹ of those. Their longitudinal and oblique waves scatter at other frequencies, up to 694 cm⁻¹, and are left out of the lines, the total and the shares.", "The remaining notes are on the crystal's structure and ground state.", "The crystal's relaxation began in space group Cm with 5 atoms in the primitive cell, and ended within 0.03 Å of the higher symmetry of space group R3m.", "Another structure of this formula, one built by analogy with a form of BiGaO₃, in space group Pcca, lies 10 meV per atom below the crystal.", "Without spin–orbit coupling, a wide gap in r²SCAN of an oxide of Bi is typically within about 10% of the measured edge of absorption."]}, "run_times": {"this_property": ["r²SCAN DFPT Γ-point phonons, permittivity and Born charges with their ground state (5 atoms, 144 k-points, further k-points of its own for the field's response): 16 s on 16 vCPUs (AMD EPYC).", "r²SCAN DFPT Raman tensors and χ⁽²⁾ with their ground state (5 atoms, 4×4×4 k-mesh, 7×7×7 k-mesh for the density and further k-points of its own for the field's response): 30 s on 16 vCPUs (AMD EPYC).", "Together these used 12 vCPU-minutes."]}}